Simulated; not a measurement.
{"material": "amorphous Si₆₂B₂₇Ba₁₁ oxynitride with 19% N", "nominal_atomic_percent": {"B": 10.37, "Ba": 4.23, "N": 11.7, "O": 49.88, "Si": 23.82}, "how_its_cells_were_made": "The learned potential PET-MAD-S 1.6 cooled 6 melts of about 99 atoms (starting temperature 4000 to 4400 K) at 110 to 120 K/ps, with its pressure corrected to DFT's, to 45% of their starting temperature, and then to 300 K in a few ps. VASP, in r²SCAN+rVV10 without spin, then relaxed each glass's atoms and volume at 0 K. Springs kept the hot anions from pairing. So fast a quench leaves more disorder than a real glass has, and the composition may really crystallise or unmix.", "caution": "Some of these results are doubtful; see the notes after them.", "cell": "Number 5 of 6. One cell's values scatter about the glass's.", "atoms_in_the_cell": {"B": 11, "Ba": 4, "N": 11, "O": 50, "Si": 23}, "structure": {"method": "A learned potential's quench, last relaxed in r²SCAN+rVV10 by our DFT code.", "cubic_cell_side_angstrom": 11.15, "positions_angstrom": {"B": [[6.0, 4.1, 1.34], [6.05, 0.3, 9.78], [3.54, 7.67, 2.17], [7.56, 2.64, 2.36], [5.28, 1.97, 1.7], [9.25, 1.22, 1.8], [10.04, 0.52, 10.64], [1.31, 7.82, 3.4], [8.38, 0.69, 8.86], [1.0, 3.18, 2.69], [1.76, 4.63, 7.25]], "Ba": [[8.67, 6.14, 5.12], [1.57, 10.79, 1.83], [4.35, 8.49, 5.14], [6.29, 6.29, 8.96]], "N": [[0.15, 11.11, 4.11], [1.04, 2.4, 1.64], [1.84, 10.98, 6.44], [5.86, 5.61, 4.38], [0.89, 3.91, 3.81], [9.86, 1.5, 0.54], [4.88, 0.92, 10.13], [6.46, 1.67, 2.51], [0.97, 4.72, 6.08], [5.35, 3.0, 0.68], [2.57, 8.26, 2.99]], "O": [[7.42, 6.76, 2.61], [7.23, 3.89, 1.94], [4.83, 4.19, 6.5], [1.72, 3.59, 8.11], [4.05, 1.46, 2.15], [4.41, 3.12, 4.18], [10.36, 4.22, 0.84], [9.07, 9.31, 4.1], [4.89, 0.47, 4.34], [3.24, 5.4, 4.66], [2.58, 7.22, 9.5], [6.75, 10.13, 3.23], [3.8, 10.36, 8.02], [8.74, 6.72, 7.76], [1.01, 6.61, 4.03], [10.79, 10.55, 10.93], [0.64, 9.71, 8.53], [1.18, 8.72, 10.99], [2.13, 8.26, 6.98], [8.31, 0.52, 7.5], [9.68, 6.68, 1.24], [9.96, 8.28, 9.69], [9.64, 0.63, 9.36], [2.41, 1.3, 4.21], [8.86, 2.3, 2.58], [7.34, 6.84, 11.05], [0.95, 6.14, 0.25], [3.77, 1.8, 7.12], [5.28, 8.21, 7.58], [9.94, 5.69, 9.9], [11.0, 9.12, 5.95], [7.33, 0.91, 9.69], [8.3, 8.84, 1.48], [0.19, 8.63, 3.29], [6.1, 10.09, 9.35], [1.99, 1.08, 8.87], [3.29, 7.32, 0.84], [9.0, 11.11, 2.21], [5.13, 3.42, 8.96], [4.86, 7.53, 2.64], [3.03, 2.98, 10.36], [0.42, 2.74, 10.15], [0.44, 2.06, 5.84], [5.4, 5.29, 1.56], [9.6, 3.9, 5.27], [6.34, 2.12, 6.98], [6.02, 10.58, 6.73], [7.43, 0.81, 4.99], [2.62, 5.7, 7.5], [0.3, 6.84, 8.14]], "Si": [[5.88, 6.24, 2.82], [7.01, 0.71, 6.56], [8.14, 7.24, 1.18], [6.43, 0.49, 3.76], [4.62, 2.53, 10.33], [0.03, 9.3, 9.96], [9.93, 6.88, 8.79], [2.91, 0.51, 7.66], [5.32, 9.75, 8.0], [2.01, 7.3, 11.01], [10.67, 9.63, 4.41], [4.66, 4.58, 4.91], [1.06, 9.54, 6.96], [1.82, 2.61, 9.37], [10.51, 5.71, 0.26], [1.13, 0.77, 5.15], [3.9, 1.65, 3.78], [4.98, 2.86, 7.42], [1.64, 5.25, 4.6], [11.11, 3.52, 5.32], [8.29, 9.79, 2.75], [1.9, 7.03, 8.04], [11.0, 2.78, 0.51]]}}, "density": {"method": "The volume that VASP's r²SCAN+rVV10 gave after the learned potential's quench.", "known_error": "It was 4% from the measured density (root mean square) in 45 oxide glasses and dense films.", "g_per_cm3": 2.72}, "thermal_conductivity": {"method": "Calculated by the harmonic theory of Allen and Feldman, in r²SCAN+rVV10 without spin, by our plane-wave PAW DFT code. That relaxed the cell's atoms again at its volume, to 0.003 eV/Å, and found its force constants by perturbation theory, at 500 eV and Γ. They were interpolated to 4×4×4 wavevectors, with the long-ranged forces of the Born charges. A mode's diffusivity sums its couplings to the others by the heat flux, and we gave that sum's delta function a Gaussian's standard deviation of 1.6 meV, which is four spacings of the lower half of the modes. The modes have Bose–Einstein statistics, and the structure is frozen at every temperature. Anharmonicity, the long free paths of sound waves, any electrons' heat and a film's interfaces are left out.", "known_error": "It usually reads low, and it failed its check on films. For about 55 bulk oxide glasses at room temperature, it gave a median 0.8 of the measured value, and 0.65 to 1.1 for eight in ten. About a quarter of those were measured as diffusivities, which we multiplied by our own heat capacities. For 19 oxide and nitride films the median was 0.8 too, but that range was 0.5 to 1.6, and it predicted the changes between one laboratory's films no better than assuming none. In–Zn and In–Ga–Zn oxides read 0.45 to 0.75, and no oxide of Hf or Zr could be checked. Other temperatures are nearly unchecked, and the cold values can be much lower still, as Si₃N₄'s was at 100 K.", "at_300_k_w_per_m_k": 0.669, "along_x_y_and_z_at_300_k_w_per_m_k": [0.597, 0.688, 0.723], "by_temperature_w_per_m_k": {"100 K": 0.322, "150 K": 0.45, "200 K": 0.544, "250 K": 0.615, "300 K": 0.669, "400 K": 0.746, "500 K": 0.795, "600 K": 0.828}}, "dielectric_response": {"method": "Perturbation theory in r²SCAN+rVV10 by our DFT code, on a shifted 2×2×2 mesh, with the ions' part from the harmonic modes at Γ. One soft mode can dominate that part in a cell.", "known_error": "These weren't themselves checked against measurements. In 356 oxide cells both constants were a median 2% above those of a method in VASP, whose static constant erred by about 25% against measured oxides. That one was 1.6 to 1.8 times too high for five of nine films with much La or Zr, and only 0.4 to 0.6 of the four highest measured constants, those of Nb₂O₅, SrTa₂O₆, LaLuO₃ and a bismuth borate.", "electronic_dielectric_constant": 2.53, "static_dielectric_constant": 6.71, "mean_born_charges_e": {"B": 2.07, "Ba": 2.6, "N": -1.97, "O": -1.7, "Si": 3.2}}, "notes_on_the_results": {"caution": ["In this cell, as last relaxed in r²SCAN+rVV10 by our DFT code, boron has only two neighbours within 2 Å at 1 of 11 sites. The learned potential's fast quench often leaves such atoms, which a real glass needn't have. In r²SCAN+rVV10, cells with them typically have a harmonic mode at 1,800 to 2,100 cm⁻¹, which cells without them lack."]}, "run_times": ["r²SCAN+rVV10 relaxation, perturbation theory with a field and Allen–Feldman sums in our DFT code (99 atoms): 378 s on 16 vCPUs (AMD EPYC)."]}